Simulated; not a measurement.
{"formula": "La3Ga2AlO9", "space_group": "P-3m1", "property": "band gap under pressure", "method": {"name": "r²SCAN, from cells of slightly less and more volume with the shape and atoms relaxed, at 0 K", "program": "dft", "known_error": "In our tests of r²SCAN on nine mostly stiff crystals without moments, the gap's dE/d ln V was on average 1.0 eV from the measured one and its dE/dP 7 meV per GPa, though a soft crystal's error per GPa can be many times that."}, "notes": ["The remaining notes are on the crystal's structure and ground state.", "The gap in r²SCAN is typically 20 to 30% too narrow, by our tests."], "structure": {"cell": {"a": 5.44, "c": 6.664}, "sites": [["La", "1a", 0, 0, 0], ["La", "2d", "1/3", "2/3", 0.3326], ["Ga", "2d", "1/3", "2/3", 0.8289], ["Al", "1b", 0, 0, 0.5], ["O", "3e", 0.5, 0, 0], ["O", "6i", 0.1635, 0.8365, 0.6626]], "relaxed_in": "r²SCAN", "starting_structure": "a calculated one from the Alexandria database"}, "values": {"gap_slope_with_pressure_meV_per_GPa": 10.5, "gap_slope_with_log_volume_eV": -2.13, "least_direct_gap_slope_with_log_volume_eV": -1.29, "hydrostatic_bulk_modulus_GPa": 204}, "ground_state": {"method": "r²SCAN", "program": "dft", "energy_above_hull_meV_per_atom": 27, "band_gap_eV": 3.93, "magnetic_order": "none"}, "notes_on_the_results": {"notes": ["With 2% less and more volume (steps of 0.02 in ln V), and the shape and atoms relaxed, the pressure changes by +4.26 and −3.91 GPa, which is a bulk modulus of 204 GPa. Each 1% of volume changes a by 0.33% and c by 0.33%.", "The r²SCAN gap changes by +43 meV when squeezed and by −43 meV when stretched, so dE/d ln V is −2.13 eV and dE/dP is 10.5 meV per GPa.", "The least direct gap changes by +25 meV when squeezed and by −27 meV when stretched, so its dE/d ln V is −1.29 eV and its dE/dP is 6.3 meV per GPa."]}, "run_times": {"this_property": ["r²SCAN relaxation in a fixed cell, 5 runs (15 atoms, 288 k-points): from 7 s (1 step) to 14 s (4 steps) on 16 vCPUs (AMD EPYC), summing to 50 s.", "r²SCAN single point with band energies, 3 runs (15 atoms, 72 k-points, bands at 44 k-points): 12 to 14 s each on 4 vCPUs (AMD EPYC), summing to 39 s.", "Together these used 16 vCPU-minutes."]}}